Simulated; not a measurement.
{"fragment": "CH2CH2I", "formula": "C2H4I", "covered_by": "cod*, 2 in the cell, or 1.3 a nm²", "abbreviations": {"cod": "1,5-cyclooctadiene, C8H12"}, "face": "Ru(0001)", "about": "Part of a network of reactions for the thermal atomic layer deposition of Ru on itself. The slab was cut from the crystal at rev-vdW-DF2's lattice (a = 2.711, c = 4.276 Å), and is 6.4 Å thick, with its lowest 50% of atoms held. In rev-vdW-DF2's tests of this slab with Cl, CO and an adatom, a finer k-mesh than the energies' moved an energy of adsorption by up to 0.01 eV (0.5%), a wider cell (where the site was the same) by 0.01 eV (0.6%), and more held layers by 0.07 eV (3.3%), where the percentages are of those energies' mean size.", "method": "Plane-wave PAW DFT in our DFT code. rev-vdW-DF2 made the structures and vibrations, from starts that learned potentials proposed, and r²SCAN+rVV10, optB88-vdW and RPBE are single points on those structures. optB88-vdW is close kin to rev-vdW-DF2, so their agreement shows little. RPBE has no dispersion, so it binds large fragments too weakly, to the slab and to each other. A star marks what is adsorbed. Energies are electronic, with no zero-point energy unless they say so. PET-MAD ran with D3 dispersion. The slab is Ru100, with its lowest 50 atoms held, in a cell of 1.59 nm² by 25 Å, with a dipole correction. Its k-mesh is 2×2 shifted for structures and 3×3 shifted for energies, which are extrapolated from a Gaussian smearing of 0.2 eV. Each energy had a search for lower electronic states. rev-vdW-DF2's also tested for a magnet, and the other methods have spin only where it found one. In a bond or a structure the slab's atoms are marked (s) and the layer's (l), and z is from the slab's highest atom under the layer alone. Atoms count as bonded within 1.22 times the sum of their covalent radii plus 0.1 Å, and hollows of different stacking aren't told apart. The layer's copies are spectators, and whatever the equation names is added to them. Every structure has that same count, which stay whole on the slab but are arranged anew, and its energy is taken against the layer alone, as its own search arranged it, which needn't be the lowest way. What is added can squeeze the spectators into the rest of a small cell, which can cost more than on a wide face at this coverage. Only a metal atom that is added, bare or in a complex, may bond to spectators, and not if one of its ligands is their like. Any other bond to one counts as another species, and so as another step. Whether such a layer would form, or last at a process's temperature, isn't tested here.", "the_layer_alone_in_rev-vdW-DF2": {"copies_by_their_bonds": {"C to 2 Ru (×4); H to 1 Ru (×4)": 1, "C to 1 Ru (×4); H to 1 Ru (×2)": 1}}, "known_errors": ["Against 9 binding energies of H, O and small molecules on Ru, Rh and Ir, derived from measurements, the mean absolute error was 0.33 eV (29% of the mean size) in rev-vdW-DF2, 0.49 (43%) in r²SCAN+rVV10, 0.33 (29%) in optB88-vdW and 0.29 (25%) in RPBE. In rev-vdW-DF2, all of them were too strong. RPBE's error is mostly that of NH₃ and two alkanes, which it binds too weakly or not at all. In rev-vdW-DF2, 7 differences between them of over 0.2 eV (0.61 on average) were 25% off, and 100% had the right sign. So rev-vdW-DF2 missed our pass mark (0.2 eV and 25%, with differences under 50% off and 85% right in sign). Trends between faces are barely tested. No measured case had a halogen, a precursor or a large ligand, or was on Mo or a compound.", "That check is of clean faces. Among spectators only two values were checked, water's binding among O on Ru and CO's barrier to burning among O on Rh (with 0.44 of a layer, against the measured 0.5), and the mean absolute error was 0.18 eV (20% of the mean size) in rev-vdW-DF2, 0.33 (37%) in r²SCAN+rVV10, 0.18 (21%) in optB88-vdW and 0.27 (30%) in RPBE. These are too few for a pass.", "A lower arrangement may exist. A fragment that is no step's reactant has seldom had such a start.", "Of 161 random states and tops on covered faces, a search twice as long from another seed found one lower by over 0.1 eV for 29 (18%), by 1.12 eV at most, and only a higher one for 25. It found one for 1 of the 2 that had none.", "In 14 random cases with no spin in the narrower cells, VASP's r²SCAN+rVV10 gave the saddles' heights over their two ends within 0.008 eV of this program's on average (1.0% of their mean size), and 0.04 eV at worst."], "search": "The learned potential PET-MAD relaxed 69 starts, and then 32 changes to the lowest. Some were set aside, as it broke up (34 starts); a spectator broke up (1 start). Another learned potential relaxed the lowest again. DFT relaxed 4 of the proposed structures.", "outcome": "No minimum was found in which it and the layer both stay whole, with no bond between them that would count as another species. In rev-vdW-DF2 the lowest of the starts that broke gave C2H4* + I*.", "run_times": ["a search for a fragment's layers with the learned potential PET-MAD (260 atoms): 7,534 s on 16 vCPUs (AMD EPYC).", "anneals by molecular dynamics, and relaxations with a learned potential, and not DFT (140 atoms): 61 s on one shared H100.", "relaxations with a learned potential, and not DFT, 2 runs (140 to 147 atoms): 1 to 6 s each on one shared H100.", "rev-vdW-DF2 relaxation of a slab in our DFT code, 8 runs (140 to 147 atoms): 224 to 1,839 s each on 16 vCPUs (AMD EPYC, Intel Xeon).", "rev-vdW-DF2 single point on a slab in our DFT code, with a search for lower electronic states, 2 runs (140 atoms): 154 to 1,228 s each on 16 vCPUs (AMD EPYC, Intel Xeon).", "a search for a fragment's poses with the learned potential PET-MAD (107 atoms): 1,117 s on 16 vCPUs (AMD EPYC).", "a search for a fragment's poses among spectators with the learned potential PET-MAD (147 atoms): 793 s on 16 vCPUs (AMD EPYC).", "r²SCAN+rVV10 single point on a slab in our DFT code, with a search for lower electronic states (140 atoms): 619 s on 16 vCPUs (AMD EPYC).", "optB88-vdW single point on a slab in our DFT code, with a search for lower electronic states (140 atoms): 165 s on 16 vCPUs (AMD EPYC).", "RPBE single point on a slab in our DFT code, with a search for lower electronic states (140 atoms): 106 s on 16 vCPUs (AMD EPYC)."]}